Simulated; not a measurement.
{"formula": "Rh3PtB", "space_group": "C2/m", "property": "Bader charges", "method": {"name": "r²SCAN, with Bader's analysis of the density", "program": "our DFT code", "known_error": "In our tests on over 100 crystals, our DFT code's and VASP's mean charges of an element differed by 0.01 e in the median, and by about 0.3 e at most, in perchlorates, where our DFT code's match a calculation with all the electrons."}, "notes": ["Sites are numbered by element in the order of the structure's list, and are given only where an element's atoms differ by 0.05 e or more.", "A Bader charge is not an oxidation state: in a salt it's usually smaller, and in an alloy it also counts how the atoms share the space.", "Our own script averages the atoms' charges, and gives any maximum of the density on a bond between two like atoms of a non-metal or metalloid to those atoms.", "Electrons between the atoms, as in an electride, count as an atom's unless the density has a maximum there.", "The values leave out spin–orbit coupling.", "The remaining notes are on the crystal's structure and ground state.", "The magnetic orders were compared without spin–orbit coupling, which is strong on Rh, and can change which is lowest.", "r²SCAN can give a metal moments that are too large, or that the real one lacks, and can choose the wrong order."], "values": {"mean_charges_e": {"Rh": -0.02, "Pt": -0.21, "B": 0.26}, "charges_of_unlike_sites_e": {"Rh1": 0.09, "Rh2": -0.05, "Rh3": -0.08}, "mean_basin_volumes_Å3": {"Rh": 14.3, "Pt": 16.3, "B": 5.7}}, "structure": {"cell": {"a": 9.31, "b": 2.873, "c": 9.892, "beta": 101.01}, "sites": [["Rh", "4i", 0.1182, 0, 0.1729], ["Rh", "4i", 0.1187, 0, 0.7007], ["Rh", "4i", 0.3799, 0, 0.5658], ["Pt", "4i", 0.3735, 0, 0.0601], ["B", "4i", 0.2507, 0, 0.3638]], "relaxed_in": "r²SCAN", "starting_structure": "a calculated one from the Alexandria database"}, "ground_state": {"method": "r²SCAN", "program": "our DFT code", "energy_above_hull_meV_per_atom": 79, "magnetic_order": "ferromagnetic"}, "run_times": {"this_property": ["Our DFT code, r²SCAN single point with Bader charges (10 atoms, 768 k-points, spin-polarised): 2.2 min on 16 vCPUs (Intel Xeon)."]}}